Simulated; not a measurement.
{"conductor": "TaC (rock salt)", "space_group": "Fm-3m (225)", "shape": "a free-standing wire along [100]", "atoms_in_the_bare_cut's_repeat": "Ta6C6", "nominal_diameter_nm_at_r²SCAN's_lattice": 0.62, "series": ["The wires of TaC (rock salt) along [100]"], "about": "The ballistic conductance counts the channels that are open along the current, with the atoms at rest. It's the most that this perfect periodic structure could pass, with ideal contacts, and isn't a resistivity: a real line conducts far less once it's longer than a mean free path, and roughness can scatter its surface's states most.", "method": "Plane-wave PAW DFT in VASP, in r²SCAN, PBEsol, RPBE and PBEsol+SOC, at 450 eV, with the datasets C and Ta_pv, about 11 Å of vacuum and no dipole correction. The structure is r²SCAN's, and in PBEsol and RPBE it's scaled evenly to that method's own bulk volume, without being relaxed again. PBEsol+SOC adds spin–orbit coupling to PBEsol's converged potential, without further self-consistency. The self-consistent run, which gives the work function, has a Gaussian smearing of 0.06 eV, and k-points that span 60 Å or more. In its fixed potential we took the bands and their slopes at 57 k-points in r²SCAN, on a mesh that is 4 times as fine near the Fermi level. Our own script then continued each level linearly across its cell of that mesh, found the chemical potential at 300 K, and averaged the number of open channels over the electrons' energies. The bulk's values are calculated likewise, along the same direction. The nominal diameter and cross-section are those of a cylinder that holds the conductor's atoms at the bulk's mean volume for an atom. The excess energy is at 0 K, over as much of the bulk crystal as its atoms make. 1 fΩ m² is 10⁻¹⁵ Ω m², and one quantum is 77.5 µS.", "structure_found_by": "Of the round cuts of about this diameter through the crystal, we took the one that breaks the fewest bonds for its girth and keeps near the formula, by a count of bonds and not by DFT. It keeps r²SCAN's bulk lattice along its axis, in the shortest repeat. PBEsol relaxed all its atoms, both as cut and from a shaken start with no symmetry. The shaken one ended 0.052 eV lower, and r²SCAN then relaxed that. Longer repeats and other packings weren't searched, so it needn't be the lowest form, and a real wire might reconstruct or break up. r²SCAN's relaxation has 0.1 eV of smearing, and k-points that span 80 Å or more. With those it also tried a start with parallel moments and one with mixed signs. No moment of 0.1 μB stayed that lowers the cell by 3 meV, so the final runs start with no spin. r²SCAN was also searched again with its final run's settings, from parallel and mixed moments, and the lowest settled state is taken if it's over 3 meV lower, in that method alone and with no further relaxation.", "tests": "Our sums gave free electrons' exact conductance within 1% in one, two and three dimensions, but they can miscount at a node or a small gap, usually upwards, unless the mesh there is very fine. Several metals' bulk conductances are within about 1% of those that a second code, our DFT code, gave by another method, and CoSi's and CuAl2's within 3%. A finer mesh moved most tested bulks' by at most about 1%. In six wires, of Cu, Ru, Mo, NiAl, CoSi and NbAs, a cutoff of 600 eV, 5 Å more vacuum or denser k-points in the self-consistent run moved r²SCAN's conductance by at most 1.3%, its excess energy by 0.2% and its work function by 0.09 eV (2%). Two other settings matter more. ", "lab_check": "The conductance hasn't been checked against measurements. The work functions missed our check, on 24 clean faces of ten elements, in films of 1.5 nm or more, against Derry, Kern and Worth's recommended values (as arXiv:1902.07811 quotes them). On average r²SCAN's were 0.28 eV (5.9%) off, PBEsol's 0.20 eV (4.2%) and RPBE's 0.41 eV (8.7%), mostly too low, where our mark was 5%. Their changes between faces were 38 to 43% off, against a mark of 35%, though about 89% had the right sign.", "results": {"r²SCAN": {"ballistic_conductance_along": {"[100]": {"in_quanta_of_2e2_over_h": 3.87, "per_area_of_the_cross_section_per_fOhm_m2": 1.0, "the_bulk's_per_fOhm_m2": 0.941, "over_the_bulk's": 1.07, "quanta_with_the_chemical_potential_shifted_by_eV": {"-0.2": 3.01, "-0.1": 3.14, "+0.1": 3.53, "+0.2": 3.43}, "conductivity_over_the_bulk's_if_all_states_had_one_lifetime": 0.683}}, "density_of_states_at_the_chemical_potential_per_eV_and_atom_of_the_conductor": 0.491, "the_bulk's_density_of_states": 0.3, "work_function_eV": 3.3, "excess_energy_eV_per_atom": 1.102, "excess_energy_per_nominal_surface_J_m2": 2.45}, "PBEsol": {"lengths_scaled_by": 0.9945, "ballistic_conductance_along": {"[100]": {"in_quanta_of_2e2_over_h": 3.86, "per_area_of_the_cross_section_per_fOhm_m2": 1.01, "the_bulk's_per_fOhm_m2": 0.951, "over_the_bulk's": 1.06, "quanta_with_the_chemical_potential_shifted_by_eV": {"-0.2": 3.01, "-0.1": 3.12, "+0.1": 3.63, "+0.2": 3.88}, "conductivity_over_the_bulk's_if_all_states_had_one_lifetime": 0.666}}, "density_of_states_at_the_chemical_potential_per_eV_and_atom_of_the_conductor": 0.538, "the_bulk's_density_of_states": 0.309, "work_function_eV": 3.46, "excess_energy_eV_per_atom": 1.19, "excess_energy_per_nominal_surface_J_m2": 2.67}, "RPBE": {"lengths_scaled_by": 1.0068, "ballistic_conductance_along": {"[100]": {"in_quanta_of_2e2_over_h": 3.84, "per_area_of_the_cross_section_per_fOhm_m2": 0.981, "the_bulk's_per_fOhm_m2": 0.929, "over_the_bulk's": 1.06, "quanta_with_the_chemical_potential_shifted_by_eV": {"-0.2": 3.0, "-0.1": 3.11, "+0.1": 3.51, "+0.2": 3.84}, "conductivity_over_the_bulk's_if_all_states_had_one_lifetime": 0.665}}, "density_of_states_at_the_chemical_potential_per_eV_and_atom_of_the_conductor": 0.555, "the_bulk's_density_of_states": 0.321, "work_function_eV": 3.26, "excess_energy_eV_per_atom": 0.947, "excess_energy_per_nominal_surface_J_m2": 2.07}, "PBEsol+SOC": {"lengths_scaled_by": 0.9945, "ballistic_conductance_along": {"[100]": {"in_quanta_of_2e2_over_h": 3.91, "per_area_of_the_cross_section_per_fOhm_m2": 1.02, "the_bulk's_per_fOhm_m2": 0.948, "over_the_bulk's": 1.08, "quanta_with_the_chemical_potential_shifted_by_eV": {"-0.2": 3.0, "-0.1": 3.21, "+0.1": 3.63, "+0.2": 3.91}, "conductivity_over_the_bulk's_if_all_states_had_one_lifetime": 0.633}}, "density_of_states_at_the_chemical_potential_per_eV_and_atom_of_the_conductor": 0.517, "the_bulk's_density_of_states": 0.312}}, "agreement_on_the_conductance_per_area": {"[100]": {"range_across_methods_as_percent_of_their_mean": 4, "it_is": "above the bulk's in every method"}}, "inside_the_wire": {"about": "In r²SCAN. The shares of the conductance along [100] weigh each state by its projections on the atoms' spheres, which favour d orbitals.", "a_bond_joins_atoms_of_the_ideal_cut_within_A": 2.68, "percent_of_the_bulk's_bonds_lost": 28, "mean_change_in_a_bond's_length_percent": -1.7, "widest_distance_across_between_nuclei_A": 5.0, "percent_of_atoms_that_lost_a_bond": 100, "percent_of_the_conductance_on_those": 100}, "structure_in_r²SCAN": {"repeat_A": [[4.4671, 0.0, 0.0]], "currents'_directions": {"[100]": [1.0, 0.0, 0.0]}, "atoms_A": [["Ta", 0.001, 3.216, 6.123], ["C", 2.235, 3.005, 5.911], ["Ta", 2.235, 4.657, 7.565], ["C", 0.001, 4.823, 7.731], ["Ta", 2.234, 4.77, 4.819], ["Ta", 2.235, 1.911, 7.675], ["C", 0.001, 4.854, 4.636], ["C", 0.001, 1.728, 7.759], ["Ta", 0.001, 6.171, 6.167], ["Ta", 0.001, 3.258, 9.078], ["C", 2.234, 6.417, 6.091], ["C", 2.235, 3.182, 9.324]]}, "run_times": ["r²SCAN relaxation of a bulk crystal, in VASP, 2 runs (2 atoms): 13 to 32 s each on 16 vCPUs (AMD EPYC, Intel Xeon).", "r²SCAN bands of a bulk crystal, in VASP (2 atoms): 261 s on 16 vCPUs (Intel Xeon).", "PBEsol relaxation of a bulk crystal, in VASP, 2 runs (2 atoms): 7 to 17 s each on 16 vCPUs (AMD EPYC, Intel Xeon).", "PBEsol bands of a bulk crystal, in VASP (2 atoms): 81 s on 16 vCPUs (Intel Xeon).", "RPBE relaxation of a bulk crystal, in VASP, 2 runs (2 atoms): 14 to 15 s each on 16 vCPUs (AMD EPYC, Intel Xeon).", "RPBE bands of a bulk crystal, in VASP (2 atoms): 110 s on 16 vCPUs (Intel Xeon).", "PBEsol bands with spin–orbit coupling of a bulk crystal, in VASP (2 atoms): 362 s on 16 vCPUs (Intel Xeon).", "PBEsol relaxation of a wire, in VASP, 2 runs (12 atoms): 127 to 321 s each on 16 vCPUs (AMD EPYC).", "r²SCAN relaxation of a wire, in VASP (12 atoms): 376 s on 16 vCPUs (AMD EPYC).", "r²SCAN single point of a wire, in VASP, 4 runs (12 atoms): 213 to 367 s each on 16 vCPUs (AMD EPYC, Intel Xeon).", "r²SCAN bands of a wire, in VASP (12 atoms): 717 s on 16 vCPUs (Intel Xeon).", "r²SCAN single point of a bulk crystal, in VASP (2 atoms): 54 s on 16 vCPUs (AMD EPYC).", "PBEsol bands of a wire, in VASP (12 atoms): 338 s on 16 vCPUs (AMD EPYC).", "PBEsol single point of a bulk crystal, in VASP (2 atoms): 13 s on 16 vCPUs (Intel Xeon).", "RPBE bands of a wire, in VASP (12 atoms): 230 s on 32 vCPUs (AMD EPYC).", "RPBE single point of a bulk crystal, in VASP (2 atoms): 15 s on 16 vCPUs (Intel Xeon).", "PBEsol bands with spin–orbit coupling of a wire, in VASP (12 atoms): 1,383 s on 16 vCPUs (AMD EPYC)."]}